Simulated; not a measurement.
{"formula": "MgZnTe2", "space_group": "Cm", "property": "electric field gradients and quadrupole couplings", "method": {"name": "r²SCAN+rVV10", "program": "dft", "known_error": "In our tests on 74 crystals, 83 quadrupole couplings of various elements lay typically 10% from the measured ones, and within 25% four times in five, though small ones can be far off."}, "notes": ["The gradients are for atoms at rest. Vzz is the tensor's principal value of largest size. A coupling is the size of eQVzz/h, for the isotope's tabulated quadrupole moment Q (Stone, IAEA, INDC(NDS)-0833, 2021). A site's number counts its element's sites in the structure's order.", "Spin–orbit coupling is left out, which can move the gradients at and beside Te. In our tests it moved some heavy elements' by next to nothing, and Bi's in Bi₂Se₃ by over half.", "The remaining notes are on the crystal's structure and ground state.", "The gap in r²SCAN+rVV10 is typically 20 to 30% too narrow, by our tests.", "With spin–orbit coupling a gap in r²SCAN+rVV10 is usually too narrow, so it needn't be nearer the real one than the gap without."], "caution": "Some of these results are doubtful; see the notes after them.", "structure": {"cell": {"a": 16.352, "b": 4.411, "c": 7.682, "beta": 117.47}, "sites": [["Mg", "2a", 0, 0, 0], ["Mg", "2a", 0.2435, 0, 0.9087], ["Zn", "2a", 0.4933, 0, 0.4899], ["Zn", "2a", 0.7493, 0, 0.4176], ["Te", "2a", 0.0528, 0, 0.7055], ["Te", "2a", 0.3096, 0, 0.3157], ["Te", "2a", 0.5658, 0, 0.2431], ["Te", "2a", 0.8096, 0, 0.8002]], "relaxed_in": "r²SCAN+rVV10", "starting_structure": "a calculated one from the Alexandria database"}, "values": {"sites": {"Mg1": {"Vzz_1e21_V_per_m2": -0.39, "asymmetry": 0.43, "isotope": "25Mg", "quadrupole_coupling_size_MHz": 1.85, "highest_NQR_line_MHz": 0.538}, "Mg2": {"Vzz_1e21_V_per_m2": 0.054, "asymmetry": 0.82, "isotope": "25Mg", "quadrupole_coupling_size_MHz": 0.262, "highest_NQR_line_MHz": 0.071}, "Zn1": {"Vzz_1e21_V_per_m2": 0.82, "asymmetry": 0.47, "Vzz_axis": "at 53° to its shortest bond (to Te)", "isotope": "67Zn", "quadrupole_coupling_size_MHz": 2.42, "highest_NQR_line_MHz": 0.697}, "Zn2": {"Vzz_1e21_V_per_m2": -0.38, "asymmetry": 0.26, "Vzz_axis": "towards a neighbouring Te", "isotope": "67Zn", "quadrupole_coupling_size_MHz": 1.12, "highest_NQR_line_MHz": 0.332}, "Te1": {"Vzz_1e21_V_per_m2": -14.1, "asymmetry": 0.72}, "Te2": {"Vzz_1e21_V_per_m2": -12.1, "asymmetry": 0.03}, "Te3": {"Vzz_1e21_V_per_m2": 13.9, "asymmetry": 0.93}, "Te4": {"Vzz_1e21_V_per_m2": 12.3, "asymmetry": 0.25}}}, "ground_state": {"method": "r²SCAN+rVV10", "program": "dft", "energy_above_hull_meV_per_atom": 23, "magnetic_order": "none"}, "notes_on_the_results": {"notes": ["Where the asymmetry is near 1, Vzz's sign and axis say little.", "The remaining notes are on the crystal's structure and ground state.", "Another structure of this formula, one from Alexandria in space group I-42d, lies 7 meV per atom below the crystal."]}, "run_times": {"this_property": ["r²SCAN+rVV10 single point with electric field gradients (8 atoms, 160 k-points): 38 s on 4 vCPUs (AMD EPYC)."]}}